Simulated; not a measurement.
{"formula": "CsAuS3", "space_group": "C2/c", "property": "spin–orbit splittings at the band edges", "method": {"name": "r²SCAN with spin–orbit coupling", "program": "dft", "known_error": "In our tests on 11 semiconductors with no atom heavier than tellurium, r²SCAN's split-off energies were typically 5% under the measured ones (in Carrier and Wei, arXiv:cond-mat/0403409), while its gaps are usually too narrow, and its spin splittings have had only one test against measurement (Sakano et al., arXiv:1205.3005)."}, "notes": ["The bands, and so the gap, were made self-consistent with spin–orbit coupling, with no atom moved.", "The crystal has an inversion, which with time reversal keeps every level twofold, so no band's spins are split.", "Coordinates of k are in the reciprocal axes of the conventional cell.", "The remaining notes are on the crystal's structure and ground state.", "The gap in r²SCAN+rVV10 is typically 20 to 30% too narrow, by our tests."], "structure": {"cell": {"a": 6.199, "b": 13.442, "c": 7.346, "beta": 113.18}, "sites": [["Cs", "4e", 0, 0.1466, 0.25], ["Au", "4e", 0, 0.4197, 0.25], ["S", "4e", 0, 0.814, 0.25], ["S", "8f", 0.2289, 0.4072, 0.07]], "relaxed_in": "r²SCAN+rVV10", "starting_structure": "a calculated one, made by putting other elements into a structure from the Materials Project or the Crystallography Open Database and relaxing it with the learned potential PET-OMat"}, "values": {"r²SCAN_gap_without_the_coupling_eV": 2.24, "r²SCAN_gap_with_the_coupling_eV": 2.21, "valence_top_at": "near k = (0.57, 0, −0.58)", "conduction_bottom_at": "zone-boundary point k = (0, 1, 0)", "valence_spin_splitting_meV": 0, "valence_spin_splitting_coefficient_α_eV_Å": 0, "conduction_spin_splitting_meV": 0, "conduction_spin_splitting_coefficient_α_eV_Å": 0}, "ground_state": {"method": "r²SCAN+rVV10", "program": "dft", "energy_above_hull_meV_per_atom": 0, "magnetic_order": "none"}, "notes_on_the_results": {"notes": ["Without the coupling, neither edge is a threefold level that lies clear of the other bands, so no split-off energy is given."]}, "run_times": {"this_property": ["r²SCAN single point, 2 runs (10 atoms): 13 s (36 k-points) and 25 s (180 k-points) on 4 vCPUs (Intel Xeon).", "r²SCAN single point with band energies (10 atoms, 36 k-points, bands at 98 k-points): 8 s on 16 vCPUs (Intel Xeon).", "r²SCAN single point with band energies, 2 runs (10 atoms, 36 k-points): 18 s (bands at 70 k-points) and 25 s (bands at 45 k-points) on 4 vCPUs (Intel Xeon).", "r²SCAN+SOC single point with band energies (10 atoms, 36 k-points, with a search for the band edges over many further k-points): 16 s on 16 vCPUs (Intel Xeon).", "Together these used 12 vCPU-minutes."]}}